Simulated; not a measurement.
{"formula": "MoSe2", "space_group": "R3m", "property": "phonon spectrum", "method": {"name": "harmonic phonons by finite displacements in r²SCAN+rVV10", "program": "The DFT code for the forces and phonopy 4.13 for the interpolation, with our own scripts for the force constants and sums", "known_error": "In our tests of r²SCAN on insulators without moments, the highest optical frequency at Γ, without any longitudinal shift, was typically 1.3% from the measured one (91 crystals) and the entropy at 298 K 1.2% (62), with nine in ten within about 6 and 4%, but one soft polar mode was 30% too low."}, "notes": ["The force constants are from frozen waves at 8 distinct wavevectors, on a superlattice that is at least 13 Å across.", "The LO–TO splitting is from Born charges and ε∞ found by perturbation theory with r²SCAN.", "The optical frequencies at Γ are without the shift of the longitudinal modes.", "The sums over the modes are given whether or not the crystal survives to each temperature, and leave out anharmonicity and thermal expansion.", "An instability between the calculated wavevectors could be missed, as could a weak one to a uniform strain.", "The Debye temperature is that of a Debye spectrum with the same mean frequency, and can lie far from the usual one, which rests on the sound waves.", "The dispersion's lines are in the reciprocal axes of the conventional cell, and run from Γ up to the wave that doubles the primitive cell. A point with * is interpolated, which is least sure for the lowest branches, and can make a real mode imaginary. At ζ = 0 the longitudinal modes have their shift for that direction.", "Wavevectors q are in the reciprocal axes of the conventional cell."], "caution": "The crystal's structure or ground state is in some doubt; see the notes after the results.", "structure": {"cell": {"a": 3.308, "c": 19.604}, "sites": [["Mo", "3a", 0, 0, 0], ["Se", "3a", 0, 0, 0.2489], ["Se", "3a", 0, 0, 0.4178]], "relaxed_in": "r²SCAN+rVV10", "starting_structure": "a calculated one from the Open Quantum Materials Database"}, "values": {"has_imaginary_modes": false, "highest_frequency_cm-1": 355, "optical_frequencies_at_gamma_cm-1": [170, 170, 248, 287, 287, 352], "highest_longitudinal_frequency_at_gamma_cm-1": 354, "frequencies_at_zone_boundary_cm-1": {"q = (0, 0, 3/2)": [24, 24, 42, 168, 168, 244, 287, 287, 355], "q = (1/2, 0, 1/2)": [108, 133, 164, 186, 204, 224, 281, 295, 296], "q = (0, 1/2, 1)": [112, 139, 162, 184, 206, 222, 282, 293, 297]}, "dispersion_cm-1": {"(ζ, 0, 0)": {"ζ = 0": [0, 0, 0, 170, 170, 248, 287, 290, 352], "ζ = 3/8*": [102, 117, 162, 184, 206, 218, 283, 295, 305], "ζ = 3/4": [69, 82, 131, 178, 202, 225, 287, 294, 326], "ζ = 9/8*": [40, 51, 74, 171, 182, 238, 287, 291, 346], "ζ = 3/2": [112, 139, 162, 184, 206, 222, 282, 293, 297]}, "(ζ, ζ, 0)": {"ζ = 0": [0, 0, 0, 170, 170, 248, 287, 290, 352], "ζ = 1/6*": [86, 101, 138, 184, 201, 219, 288, 294, 318], "ζ = 1/4": [128, 135, 147, 196, 203, 212, 282, 295, 297], "ζ = 1/3*": [128, 142, 165, 196, 207, 209, 277, 286, 300], "ζ = 1/2": [112, 139, 162, 184, 206, 222, 282, 293, 297]}, "(0, 0, ζ)": {"ζ = 0": [0, 0, 0, 170, 170, 248, 287, 287, 354], "ζ = 3/8*": [9, 9, 16, 170, 170, 247, 287, 287, 354], "ζ = 3/4*": [17, 17, 29, 169, 169, 246, 287, 287, 355], "ζ = 9/8*": [23, 23, 38, 168, 168, 244, 287, 287, 355], "ζ = 3/2": [24, 24, 42, 168, 168, 244, 287, 287, 355]}}, "density_of_states": {"bin_width_cm-1": 20, "percent_of_modes": [0, 1, 2, 3, 4, 7, 9, 7, 5, 10, 15, 4, 0, 1, 25, 4, 2, 1]}, "mean_frequency_cm-1": 204, "mean_frequency_by_element_cm-1": {"Mo": 233, "Se": 190}, "debye_temperature_of_the_mean_frequency_K": 392, "widest_gap_cm-1": 29, "branch_groups": [{"branches": 6, "range_cm-1": [0, 248], "kinetic_energy_percent": {"Se": 82, "Mo": 18}}, {"branches": 3, "range_cm-1": [277, 355], "kinetic_energy_percent": {"Mo": 65, "Se": 35}}], "zero_point_energy_meV_per_atom": 38.0, "vibrational_free_energy_meV_per_atom": {"50 K": 38, "100 K": 35, "200 K": 20, "298 K": -5, "600 K": -124, "1000 K": -340}, "vibrational_entropy_J_per_K_mol_atoms": {"50 K": 2.2, "100 K": 8.2, "200 K": 20.1, "298 K": 28.8, "600 K": 45.4, "1000 K": 58.0}, "isochoric_heat_capacity_J_per_K_mol_atoms": {"50 K": 4.8, "100 K": 13.1, "200 K": 20.6, "298 K": 22.8, "600 K": 24.4, "1000 K": 24.7}, "isochoric_specific_heat_at_298_K_J_per_g_K": 0.269, "mean_on_site_force_constant_N_per_m": {"Mo": 353, "Se": 189}, "rms_displacement_along_one_axis_at_298_K_Å": {"Mo": 0.07, "Se": 0.078}, "rms_displacement_along_one_axis_at_0_K_Å": {"Mo": 0.032, "Se": 0.037}, "rms_displacement_by_axis_at_298_K_Å": {"Mo": {"c": 0.08, "perpendicular to c": 0.064}, "Se": {"c": 0.083, "perpendicular to c": 0.075}}}, "measured": ["Measured on MoSe2 (P63/mmc): heat capacity 70.59 J/(mol K), or 23.53 J/(K·mol of atoms) (298.15 K, adiabatic calorimetry).", "Measured on MoSe2 (P63/mmc): heat capacity 70.59 J/(mol K) (298.15 K, adiabatic calorimetry).", "Measured on MoSe2 (2H, P63/mmc): highest zone-centre phonon 353 cm⁻¹ (few layers, film, 2 layers, 300 K, confocal Raman).", "Measured on MoSe2 (bilayer, P63/mmc): highest zone-centre phonon 354 cm⁻¹ (few layers, 2 layers, 4 K, near-resonant Raman).", "Measured on MoSe2 (P63/mmc): standard entropy 89.08 J/(mol K), or 29.69 J/(K·mol of atoms).", "Measured on MoSe2 (P63/mmc): standard entropy 89.1 J/(mol K) (298.15 K, low-temperature heat capacity).", "Measured on MoSe2 (P63/mmc): standard entropy 89.08 J/(mol K)."], "ground_state": {"method": "r²SCAN+rVV10", "program": "dft", "energy_above_hull_meV_per_atom": 0, "magnetic_order": "none"}, "notes_on_the_results": {"notes": ["The zone's boundary is listed only where a wave doubles the cell. The softest mode there has 62% of its kinetic energy on Se and 38% on Mo, and moves the atoms mostly perpendicular to c.", "The remaining notes are on the crystal's structure and ground state.", "At its size, the gap in r²SCAN+rVV10 is typically 20 to 40% too narrow, by our tests, and can be under half the real one."]}, "run_times": {"this_property": ["r²SCAN+rVV10 single point, 22 runs: from 28 s (3 atoms, 512 k-points) to 89 s (6 atoms, 256 k-points) on 4 vCPUs (AMD EPYC), summing to 22 min.", "r²SCAN+rVV10 single point, 22 runs (12 atoms, 128 k-points): 37 to 81 s each on 16 vCPUs, summing to 19 min.", "r²SCAN DFPT permittivity and Born charges with their ground state (3 atoms, 256 k-points, 256-point k-mesh for the field's response in a reduced basis): 84 s on 4 vCPUs (AMD EPYC).", "phonopy, phonon spectrum and thermal properties from given force constants (3 atoms): 1 s on 4 vCPUs (AMD EPYC).", "phonopy, phonon density of states from given force constants (3 atoms): 2 s on 4 vCPUs (AMD EPYC).", "phonopy, phonon dispersion from given force constants (3 atoms): 1 s on 4 vCPUs (AMD EPYC).", "Together these used 6.7 vCPU-hours."]}}